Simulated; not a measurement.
{"formula": "LaYCo2", "space_group": "Amm2", "property": "magnetic ground state among collinear orders", "method": {"name": "r²SCAN", "program": "dft", "known_error": "On metals of V to Ni other than oxides and halides in our tests, it told rightly whether a magnet has a net moment or is an antiferromagnet in 82 of 96, made strong magnets' net moments 14% too large on average, and gave moments to 13 of 22 that have no magnetic order. Its competing phases and elements may have used any of our builds. Put on one zero, their energies agreed within 0.13 meV per atom in nine of ten, but about one magnetic run in fifty ended in another state."}, "notes": ["The moments are spins alone, and a site's is that within a sphere whose radius is about 0.4 of its atom's shortest bond.", "A label such as Co1 counts that element's sites, in the structure's order.", "r²SCAN puts the magnetic metals Cr, Fe and Co too low in energy beside many of their compounds, so one that has been made can seem unstable, most of all where that element is among its competing phases.", "Plain r²SCAN's moments in the antiferromagnetic metals that we tested were about right where the measured ones are large, but 1 to 2 μB too high where those are about 2 μB or less. Plain r²SCAN also gives moments, small or large, to many metals that have no magnetic order."], "caution": "Some of these results are doubtful; see the notes after them.", "structure": {"cell": {"a": 3.932, "b": 4.132, "c": 11.305}, "sites": [["La", "2a", 0, 0, 0], ["Y", "2b", 0.5, 0, 0.2769], ["Co", "2a", 0, 0, 0.7012], ["Co", "2b", 0.5, 0, 0.604]], "relaxed_in": "r²SCAN", "starting_structure": "a calculated one from the Alexandria database"}, "values": {"magnetic_order": "antiferromagnetic", "kind_of_order_is_decided_in_this_method": true, "net_moment_μB_per_formula_unit": 0.0, "site_moments_μB": {"La": [0.06, -0.06], "Y": [0.06, -0.06], "Co1": [1.58, -1.58], "Co2": [1.52, -1.52]}, "list_of_orders": [{"order": "the ground state's order (spins opposed in none of the Co1–Co2 pairs at 2.24 Å, all of the Co1–Co1 pairs at 4.11 Å, half of the Co1–Co2 pairs at 5.41 Å and half of the Co1–Co1 pairs at 6.09 Å)", "energy_meV_per_magnetic_atom": -58}, {"order": "spins opposed in none of the Co1–Co2 pairs at 2.24 Å, none of the Co1–Co1 pairs at 4.11 Å, all of the Co1–Co2 pairs at 5.41 Å and all of the Co1–Co1 pairs at 6.09 Å", "energy_meV_per_magnetic_atom": -40}, {"order": "parallel spins", "energy_meV_per_magnetic_atom": 0}, {"order": "spins opposed in all of the Co1–Co2 pairs at 2.24 Å, none of the Co1–Co1 pairs at 4.11 Å, all of the Co1–Co2 pairs at 5.41 Å and none of the Co1–Co1 pairs at 6.09 Å (0.5 μB on Co)", "energy_meV_per_magnetic_atom": 175}]}, "ground_state": {"method": "r²SCAN", "program": "dft", "energy_above_hull_meV_per_atom": 90}, "notes_on_the_results": {"notes": ["By their coarse meshes of k-points, the list's energies can be several meV off.", "Spins are parallel out to 3.93 Å, and opposed in all of the Co1–Co1 pairs at 4.13 Å and in all of the Co2–Co2 pairs at 4.13 Å. The spins form alternating (011) layers, 3.9 Å apart.", "This is the lowest state found from 11 collinear starts. The list's distances and energies, per Co, are from rougher runs with fewer k-points, on the structure relaxed from parallel spins. With the two compared states relaxed and with the full k-points, this state lies 60 meV per Co below parallel spins. The list leaves out further states, from +124 up.", "In its magnetic order, a distortion strains the crystal by up to 0.6% and shifts atoms by up to 0.03 Å, which is averaged out in the structure that is given."]}}